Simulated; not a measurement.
{"formula": "LaCu4Zn2", "space_group": "I4/mmm", "property": "optical response and colour of a metal", "method": {"name": "r²SCAN", "program": "dft", "known_error": "In our tests on 21 metals, its reflectance near 633 nm missed the measured one by 4 percentage points in the median, but by 19 to 28 in copper, TiN and AuAl₂, and in an earlier test by 38 in VN."}, "notes": ["The spectrum is that of independent particles, without local fields or spin–orbit coupling. The free electrons' damping isn't calculated, but taken as 0.1 eV. The transitions between bands are smeared by 0.1 eV, and their lifetimes, which would smooth peaks and dips, are left out.", "A reflectance is a flat surface's at normal incidence, and the colour is that of its mirror reflection in daylight. They and ε are means over polarisations. The film is free-standing and has that mean ε, and the sunlight is AM1.5G. The sphere is far smaller than the wavelength, and a value for a range is a mean over photon energy. The dip is the lowest clear local minimum from 390 to 750 nm, and its place is only rough.", "r²SCAN puts the filled d bands of Cu too high, so any transitions from them begin too low, in a true metal by some tenths of an eV. r²SCAN misplaces the f levels of La, so the transitions from or to them are unreliable.", "The lowest plasmon is taken as the first energy at which ε₁ rises through zero with an ε₂ under 2, or under 5 if that zero is sharp. The strongest peak of energy loss can lie far higher. Over 8 eV ε₁ often grazes zero, so the plasmon can be many eV wide, and another zero could have counted. Its energy hasn't been tested against measurement."], "values": {"unscreened_plasma_energy_of_free_electrons_eV": 4.96, "least_unscreened_plasma_energy_over_polarisations_eV": 4.75, "polarisation_of_plasmon_and_onset": "along c", "lowest_plasmon_eV": 12.74, "interband_onset_eV": null, "reflectance_percent": {"450 nm": 55, "550 nm": 58, "633 nm": 63, "650 nm": 63}, "permittivity_at_633_nm": {"ε1": -8.4, "ε2": 21}, "dip_in_reflectance": {"wavelength_nm": 510, "reflectance_percent": 53}, "interband_ε2": {"0.5 eV": 72, "0.75 eV": 45, "1 eV": 34, "1.25 eV": 28, "1.5 eV": 23, "2 eV": 20, "3 eV": 13, "5 eV": 8.0}, "plasmonic_quality_−ε1/ε2_at_633_nm": 0.39, "colour_CIELAB": {"L*": 81, "a*": 4, "b*": 3, "C*": 6}, "sunlight_absorbed_by_an_opaque_piece_percent": 36, "daylight_through_a_10_nm_film_percent": 26, "width_of_hyperbolic_range_eV": 0.0, "absorption_of_a_small_sphere_in_water_um2_per_um3": {"400 to 700 nm": 17, "700 to 1350 nm": 4.9}, "mean_interband_ε2_from_800_to_2500_nm": 37}, "structure": {"cell": {"a": 6.484, "c": 5.101}, "sites": [["La", "2a", 0, 0, 0], ["Cu", "8h", 0.3111, 0.3111, 0], ["Zn", "4d", 0, 0.5, 0.25]], "relaxed_in": "r²SCAN", "starting_structure": "a calculated one from the Alexandria database"}, "ground_state": {"method": "r²SCAN", "program": "dft", "energy_above_hull_meV_per_atom": 24, "magnetic_order": "none"}, "notes_on_the_results": {"notes": ["The free electrons' plasma energy is 4.96 eV (4.8 across c and 5.4 along c). The plasmon is given for light polarised along c, where the crystal conducts best. With the transitions between bands, the lowest plasmon lies at 12.74 eV, where that polarisation's ε₁ rises through zero and ε₂, with the free electrons' part, is 0.79.", "For light polarised along c, the ε₂ of the transitions between bands is already over 1 at 0.3 eV, the lowest energy that is looked at, so no onset is given. A clear window, in which it stays under 1 just above the plasmon, is looked for only where the plasmon lies under 5 eV.", "At 633 nm, depending on the polarisation, it reflects 62% across c and 66% along c, a contrast of 4 points.", "The absorption of a small sphere of it in water has no strong, clear peak between 0.5 and 5 eV, but rises to 65 μm² per μm³ by 5 eV. The sphere's plasmon needs ε₁ near −3.5 and a small ε₂."]}, "run_times": {"this_property": ["r²SCAN single point with independent-particle optics (7 atoms, 9×9×9 k-mesh, 104 bands, k·p interpolation between the k-points): 66 s on 4 vCPUs (AMD EPYC)."]}}